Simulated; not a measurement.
{"formula": "LaRu2Ga2B", "space_group": "P4/mmm", "property": "Bader charges", "method": {"name": "r²SCAN, with Bader's analysis of the density", "program": "our DFT code", "known_error": "In our tests on over 100 crystals, our DFT code's and VASP's mean charges of an element differed by 0.01 e in the median, and by about 0.3 e at most, in perchlorates, where our DFT code's match a calculation with all the electrons."}, "notes": ["A Bader charge is not an oxidation state: in a salt it's usually smaller, and in an alloy it also counts how the atoms share the space.", "Our own script averages the atoms' charges, and gives any maximum of the density on a bond between two like atoms of a non-metal or metalloid to those atoms.", "Electrons between the atoms, as in an electride, count as an atom's unless the density has a maximum there."], "structure": {"cell": {"a": 4.197, "c": 5.629}, "sites": [["La", "1a", 0, 0, 0], ["Ru", "2e", 0, 0.5, 0.5], ["Ga", "2h", 0.5, 0.5, 0.2373], ["B", "1b", 0, 0, 0.5]], "relaxed_in": "r²SCAN", "starting_structure": "a calculated one from the Alexandria database"}, "values": {"mean_charges_e": {"La": 1.55, "Ru": -0.5, "Ga": -0.09, "B": -0.38}, "mean_basin_volumes_Å3": {"La": 21.3, "Ru": 17.7, "Ga": 16.7, "B": 9.0}}, "ground_state": {"method": "r²SCAN", "program": "our DFT code", "energy_above_hull_meV_per_atom": 0, "magnetic_order": "none"}, "run_times": {"this_property": ["Our DFT code, r²SCAN single point with Bader charges (6 atoms, 864 k-points): 22 s on 4 vCPUs (AMD EPYC)."]}}